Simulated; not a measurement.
{"formula": "Sr3PdAu2", "space_group": "Cmmm", "property": "orbital make-up of the electronic states", "method": {"name": "r²SCAN, with Löwdin's projections of the states", "program": "our DFT code", "known_error": "In our tests on 61 crystals, our DFT code and VASP agreed within 0.05 eV on a centre and 1 point on a share nine times in ten, but another choice of orbitals often changes a share by 10 to 60% of itself, and typically moves a centre by 0.1 eV, or by 0.3 for an early metal's d and 0.7 for a metal's p."}, "notes": ["Our DFT code projects the states on free atoms' orbitals, made orthogonal by Löwdin's method, and our own script averages over energy, so counts and shares are approximate.", "A shell's centre is the mean energy of the middle 80% of its filled states, over all its element's atoms, and its marks are the means around their 10% and 90% points. Its count includes its share of the bonds, so a formally empty shell has one too.", "Energies are from the Fermi level, and states are counted down to −12 eV. A shell may have gaps between its marks, so its centre is a mean and needn't be a level. Weight in a distant band can pull a mark far out, and the centre too.", "Densities of states are of both spins, and are converged to about 5%, except beside narrow peaks and in dips. Those at the Fermi level are averaged over about 0.1 eV, so beside a steep edge they take in its tail.", "The rest of the states lies in shells that aren't named, such as most elements' outer s, or in no orbital, as between the atoms. Most metals' empty p shells aren't projected on, so their neighbours' counts and shares take in part of that weight.", "The empty d shell of Sr is projected on for the shares, and not for the counts.", "The d shell of Sr is wide enough to take in part of the neighbours' states, so its weight at the Fermi level can be too high.", "These states are calculated without spin–orbit coupling, which would split Au 5d."], "values": {"filled_shells": {"Pd 4d": {"electrons_per_atom": 9.7, "centre_eV": -2.6, "lower_mark_eV": -2.9, "upper_mark_eV": -2.2}, "Au 5d": {"electrons_per_atom": 9.9, "centre_eV": -4.69, "lower_mark_eV": -5.0, "upper_mark_eV": -4.2}}, "states_at_the_fermi_level_per_eV_per_atom": 0.54, "mean_states_per_eV_per_atom_in_ranges_from_the_fermi_level": {"−1.5 to 0 eV": 0.28, "−0.3 to 0 eV": 0.5, "0 to 0.3 eV": 0.6, "0 to 1.5 eV": 0.59}, "shares_at_the_fermi_level_percent": {"Sr 4d": 64, "Pd 4d": 3, "Au 5d": 2, "the rest": 31}, "states_at_the_fermi_level_per_eV_per_atom_of_its_element": {"Sr 4d": 0.7, "Pd 4d": 0.087, "Au 5d": 0.038}}, "structure": {"cell": {"a": 5.339, "b": 16.008, "c": 7.538}, "sites": [["Sr", "4k", 0, 0, 0.2476], ["Sr", "8n", 0, 0.3319, 0.2462], ["Pd", "4i", 0, 0.1678, 0], ["Au", "2b", 0.5, 0, 0], ["Au", "2c", 0.5, 0, 0.5], ["Au", "4j", 0, 0.166, 0.5]], "relaxed_in": "r²SCAN", "starting_structure": "a calculated one from the Alexandria database"}, "ground_state": {"method": "r²SCAN", "program": "our DFT code", "energy_above_hull_meV_per_atom": 66, "magnetic_order": "none"}, "notes_on_the_results": {"notes": ["Within 1.5 eV of the Fermi level the density of states, per eV and atom and averaged over about 0.1 eV, is highest (0.68) at +0.45 eV. Within 1.5 eV of the Fermi level it is lowest (0.18) at −0.90 eV."]}, "run_times": {"this_property": ["Our DFT code, r²SCAN single point with density of states, 2 runs (12 atoms, 245 k-points, 1,521-point k-mesh for the density of states): 42 to 92 s each on 16 vCPUs.", "Of these, the runs added for the analysis of the shells (methods run: r²SCAN) used 25 vCPU-minutes.", "Of these, the runs added for the analysis of the Fermi level (methods run: r²SCAN) used 11 vCPU-minutes.", "A calculation may also rest on runs that weren't added for it."]}}